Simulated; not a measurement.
{"material": "amorphous B₆₂N₂₉C₉ at 3.236 g/cm³", "family": "covalent amorphous films", "design": {"base": "B", "second": "N", "second_percent": 29, "third": "C", "third_percent": 9, "fourth": null, "fourth_percent": 0, "packing": 102}, "nominal_atomic_percent": {"B": 62.0, "C": 9.0, "N": 29.0}, "method": "One cell of this glass, which learned potentials quenched from the melt and DFT then relaxed. One cell's values scatter about the glass's. Springs hindered gas molecules from forming while it was hot, and where there is Si they also hinder any O from bonding to C or H. The density is an input. So fast a quench leaves far more dangling bonds than a real film has, and the composition may really crystallise or unmix. VASP then calculated the cells in r²SCAN+rVV10 at one k-point, without spin. A cell counts as relaxed if no force is over 0.15 eV/Å. A learned potential proposes how the ions follow a strain or a field, and directions in which it slides are pinned. That can leave one cell's modulus a fifth too high. The moduli are Voigt's averages, an upper bound. Neighbours are counted within 0.4 Å of the sum of their covalent radii but not across four-membered rings, and their means are over the atoms other than hydrogen. The mean bond length averages each kind of bond's median, and leaves out bonds to hydrogen. The formation energy is from the elements' crystals and molecules, whose runs had their own cutoff and k-meshes, with no correction. The electrons' responses are plain r²SCAN's. The spectrum is of independent electrons on a finer mesh, with the empty bands raised by HSE06's shift. The index is at 633 nm, from ε∞ in a finite field, with that spectrum's dispersion. A defect's absorption can pull a cell's index below √ε∞.", "check_against_measurements": {"summary": "Against measurements on deposited films, at their measured densities, this method's mean error, and its root-mean-square error in a change, were: Young's modulus 15% high and 31% (9 cases, and 4 with no value); index 31% high and 76% (10 cases, and 7 with no value); dielectric constant κ 4% low and 23% (13 cases, and 1 with no value). Over amorphous materials of all sorts, they were 1% high and 2% for 50 bond lengths, and 1% high and 13% for 53 coordination numbers. The index did no better than predicting no change. No formation energy or thermal conductivity was compared.", "properties": {"Young's modulus": {"bar": "missed, with an error in a change of 31%, against a bar of 22% and 143% for predicting no change", "least_change_taken_as_resolved": "37%"}, "dielectric constant κ": {"bar": "missed, with an error in a change of 23%, against a bar of 15% and 40% for predicting no change", "least_change_taken_as_resolved": "27%"}, "mean bond length": {"bar": "missed, with an error in a change of 2.7% among films, against a bar of 2% and 22% for predicting no change", "least_change_taken_as_resolved": "4%"}, "mean coordination number": {"bar": "missed, with an error in a change of 13% (15% among films), against a bar of 10% and 69% for predicting no change", "least_change_taken_as_resolved": "17%"}}, "failed": {"refractive index": "an error in a change of 76%, against a bar of 3.5% and 18% for predicting no change"}}, "atoms_in_the_cell": {"B": 61, "C": 9, "N": 29}, "density_g_per_cm3": 3.236, "youngs_modulus_gpa": 672.3, "mean_coordination": 4.444, "mean_bond_length_angstrom": 1.623, "formation_energy_ev_per_atom": -0.345, "pressure_gpa": 26.268, "refractive_index": 2.759, "bulk_modulus_gpa": 370.945, "shear_modulus_gpa": 280.608, "electronic_dielectric_constant": 8.032, "hse06_gap_between_levels_at_gamma_ev": 1.073, "failures": [], "structure_from_the_learned_potential": {"cubic_cell_side_angstrom": 8.445, "positions_angstrom": {"B": [[2.717, 5.81, 6.713], [5.547, 4.347, 0.857], [5.687, 1.775, 6.813], [7.491, 5.292, 4.004], [5.055, 4.033, 4.089], [5.305, 0.393, 3.015], [6.513, 1.172, 2.15], [5.402, 5.464, 5.223], [5.589, 6.981, 2.774], [5.471, 8.186, 0.414], [4.089, 1.876, 5.221], [7.767, 7.812, 3.309], [3.02, 6.792, 2.336], [6.585, 0.931, 5.092], [8.04, 1.787, 3.217], [5.588, 2.821, 8.242], [0.907, 2.508, 1.421], [1.16, 5.478, 7.502], [1.634, 7.938, 6.664], [4.232, 1.685, 8.148], [5.109, 2.047, 2.923], [3.177, 3.099, 1.355], [0.15, 8.097, 5.025], [0.939, 7.559, 8.145], [1.359, 0.188, 2.048], [2.713, 8.323, 4.381], [0.703, 6.225, 1.701], [7.462, 3.679, 3.515], [6.841, 3.09, 0.754], [0.703, 4.194, 0.413], [7.897, 5.765, 8.108], [2.974, 6.515, 0.539], [1.608, 1.54, 8.317], [6.782, 2.741, 2.388], [4.714, 4.218, 6.346], [6.969, 3.875, 6.173], [4.614, 4.791, 2.68], [3.84, 0.682, 2.177], [5.913, 6.011, 6.631], [4.256, 7.969, 6.544], [7.007, 4.377, 1.831], [4.063, 5.233, 0.272], [4.025, 6.204, 4.57], [0.401, 3.792, 4.592], [8.3, 5.88, 6.207], [7.382, 7.768, 1.048], [0.077, 2.613, 0.043], [1.522, 6.139, 4.5], [2.732, 4.023, 5.066], [5.302, 8.19, 4.551], [2.268, 2.173, 3.452], [7.081, 7.873, 7.053], [5.422, 6.224, 0.228], [3.031, 8.12, 0.213], [1.782, 4.459, 2.767], [0.857, 3.694, 7.175], [8.382, 1.782, 6.684], [7.024, 1.672, 8.23], [6.453, 6.981, 5.026], [2.853, 3.499, 7.475], [2.017, 1.844, 5.881]], "C": [[6.881, 6.621, 3.57], [7.032, 0.974, 6.715], [3.049, 7.323, 7.269], [6.455, 4.266, 4.705], [1.532, 7.608, 5.045], [5.286, 1.362, 4.366], [7.84, 0.692, 4.262], [8.349, 3.189, 6.02], [5.539, 7.347, 7.395]], "N": [[0.134, 7.652, 2.093], [1.667, 0.231, 0.555], [1.508, 6.296, 0.362], [1.359, 1.065, 6.842], [4.251, 6.214, 2.995], [2.945, 2.439, 0.002], [1.712, 5.879, 2.858], [2.19, 3.219, 6.281], [5.956, 7.062, 1.317], [3.509, 2.161, 2.486], [3.656, 4.68, 7.378], [4.188, 0.472, 0.651], [7.894, 7.306, 8.205], [4.102, 3.441, 5.117], [2.694, 8.202, 2.774], [4.33, 1.165, 6.651], [6.701, 0.643, 0.782], [2.668, 1.394, 4.685], [7.715, 7.228, 5.855], [4.0, 7.689, 5.007], [5.763, 3.248, 6.807], [8.141, 5.159, 1.106], [1.708, 3.757, 1.509], [1.024, 1.623, 2.582], [7.115, 5.226, 6.975], [4.129, 4.238, 1.405], [1.868, 3.575, 3.913], [0.307, 5.316, 4.87], [2.755, 5.519, 5.175]]}}, "structure_relaxed_by_dft": {"cubic_cell_side_angstrom": 8.445, "positions_angstrom": {"B": [[2.692, 5.789, 6.701], [5.537, 4.252, 0.891], [5.692, 1.786, 6.837], [7.517, 5.286, 3.967], [5.086, 4.029, 4.104], [5.279, 0.375, 2.985], [6.488, 1.148, 2.135], [5.421, 5.505, 5.244], [5.585, 6.993, 2.77], [5.488, 8.205, 0.415], [4.085, 1.872, 5.216], [7.76, 7.8, 3.3], [3.016, 6.788, 2.34], [6.57, 0.898, 5.089], [8.006, 1.847, 3.243], [5.608, 2.775, 8.267], [0.89, 2.536, 1.47], [1.165, 5.452, 7.504], [1.617, 7.888, 6.668], [4.228, 1.681, 8.154], [5.098, 2.053, 2.933], [3.155, 3.101, 1.358], [0.158, 8.127, 5.042], [0.937, 7.545, 8.131], [1.339, 0.197, 2.046], [2.707, 8.323, 4.375], [0.713, 6.222, 1.699], [7.414, 3.679, 3.501], [6.889, 3.119, 0.77], [0.709, 4.202, 0.41], [7.939, 5.774, 8.095], [3.029, 6.513, 0.484], [1.584, 1.533, 8.271], [6.696, 2.716, 2.39], [4.719, 4.211, 6.336], [6.97, 3.883, 6.185], [4.695, 4.793, 2.654], [3.817, 0.669, 2.186], [5.915, 6.02, 6.667], [4.262, 7.967, 6.555], [6.988, 4.43, 1.818], [4.125, 5.199, 0.235], [4.043, 6.185, 4.582], [0.387, 3.803, 4.599], [8.315, 5.89, 6.23], [7.389, 7.752, 1.044], [0.121, 2.597, 0.051], [1.525, 6.138, 4.508], [2.723, 4.024, 5.073], [5.278, 8.194, 4.556], [2.266, 2.182, 3.459], [7.096, 7.884, 7.069], [5.337, 6.312, 0.212], [3.019, 8.126, 0.23], [1.781, 4.467, 2.774], [0.874, 3.685, 7.166], [8.381, 1.762, 6.623], [7.04, 1.687, 8.227], [6.457, 7.014, 5.045], [2.903, 3.466, 7.461], [2.023, 1.843, 5.889]], "C": [[6.863, 6.627, 3.588], [7.044, 0.983, 6.7], [3.043, 7.325, 7.251], [6.454, 4.309, 4.732], [1.519, 7.607, 5.023], [5.274, 1.344, 4.358], [7.818, 0.689, 4.239], [8.351, 3.182, 6.01], [5.538, 7.383, 7.391]], "N": [[0.127, 7.647, 2.097], [1.66, 0.24, 0.554], [1.548, 6.267, 0.362], [1.355, 1.046, 6.814], [4.254, 6.207, 2.997], [2.935, 2.425, 0.003], [1.741, 5.891, 2.849], [2.173, 3.222, 6.3], [5.956, 7.035, 1.305], [3.509, 2.166, 2.48], [3.663, 4.661, 7.37], [4.182, 0.462, 0.65], [7.904, 7.314, 8.215], [4.103, 3.447, 5.118], [2.683, 8.204, 2.764], [4.337, 1.166, 6.652], [6.716, 0.634, 0.786], [2.673, 1.401, 4.688], [7.713, 7.238, 5.866], [4.003, 7.672, 5.006], [5.753, 3.261, 6.818], [8.147, 5.184, 1.111], [1.708, 3.765, 1.519], [1.013, 1.637, 2.594], [7.094, 5.237, 7.016], [4.111, 4.24, 1.401], [1.856, 3.581, 3.914], [0.306, 5.318, 4.89], [2.763, 5.515, 5.169]]}}, "run_times": ["melt and quenches on learned NEPs in LAMMPS, and an anneal on PET-MAD-S 1.6, 6 runs (99 to 101 atoms): 3,441 to 6,813 s each on 4 vCPUs (AMD EPYC, Intel Xeon).", "r²SCAN+rVV10 relaxation in VASP, 6 runs (99 to 101 atoms): 311 to 692 s each on 16 vCPUs (AMD EPYC, Intel Xeon).", "r²SCAN response to a field in VASP, with no result: 1,878 s on 16 vCPUs (AMD EPYC).", "r²SCAN+rVV10 elastic constants in VASP, 5 runs (99 to 101 atoms): 433 to 1,294 s each on 16 vCPUs (AMD EPYC, Intel Xeon).", "HSE06 levels in VASP, 4 runs (99 to 101 atoms): 45 to 54 s each on 16 vCPUs (AMD EPYC, Intel Xeon).", "r²SCAN optical spectrum in VASP, 4 runs (99 to 101 atoms): 162 to 211 s each on 16 vCPUs (AMD EPYC, Intel Xeon).", "r²SCAN response to a field in VASP, 3 runs (99 to 101 atoms): 348 to 476 s each on 16 vCPUs (AMD EPYC, Intel Xeon).", "r²SCAN+rVV10 force constants in VASP, with no result, 2 runs: 286 to 374 s each on 16 vCPUs (AMD EPYC).", "r²SCAN+rVV10 elastic constants in VASP, with no result: 173 s on 16 vCPUs (Intel Xeon).", "r²SCAN+rVV10 force constants in VASP (99 atoms): 458 s on 16 vCPUs (AMD EPYC)."]}